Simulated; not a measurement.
{"formula": "Ti2RhCu", "space_group": "I4/mmm", "property": "relaxed structure and formation energy", "method": {"name": "r²SCAN", "program": "dft", "known_error": "On alloys and other crystals with few anions or none in our tests, it missed measured formation enthalpies by 0.05 eV per atom and volumes by 1.5% on average. Its competing phases and elements may have used any of our builds. Put on one zero, their energies agreed within 0.13 meV per atom in nine of ten, but about one magnetic run in fifty ended in another state."}, "notes": ["A learned potential took the relaxation's first steps, and DFT finished it. No distortion of lower symmetry was looked for, except any that an order of spins or orbitals brings, so the crystal may be unstable against one.", "The hull is built from a list of measured and predicted phases of these elements, in the same method. Most of those were relaxed by a learned potential and then loosely by DFT, which in a few left the potential's cell as it was.", "In our tests the cohesive energies of 22 transition metals missed by 0.4 eV per atom on average, and a compound carries its elements' errors in proportion.", "The states at the Fermi level are averaged over about 0.1 eV.", "The formation energy is relative to ω-Ti (lower in r²SCAN than its usual form), fcc Rh and fcc Cu.", "Our list of phases has no other structure of this formula, so none was compared."], "caution": "Some of these results are doubtful; see the notes after them.", "values": {"formation_energy_eV_per_atom": -0.433, "energy_above_hull_meV_per_atom": 72, "cohesive_energy_eV_per_atom": 5.11, "band_gap_eV": 0.0, "states_at_fermi_level_per_eV_per_atom": 0.86, "unenhanced_sommerfeld_coefficient_mJ_per_K2_per_mol_of_atoms": 2.02, "density_g_per_cm3": 7.49, "volume_Å3_per_atom": 14.53, "magnetic_order": "ferromagnetic", "kind_of_order_is_decided_in_this_method": false, "net_moment_μB_per_formula_unit": 0.34, "dimensions_of_bonding": 3, "is_polar": false, "nearest_neighbours_Å": {"Ti–Cu": 2.62, "Ti–Rh": 2.66}, "neighbours": {"Ti": "4 Cu (2 at 2.62 and 2 at 2.71 Å), 4 Rh at 2.66 Å and 6 Ti (2 at 2.99, 2 at 3.05 and 2 at 3.19 Å)", "Rh": "8 Ti at 2.66 Å, 2 Rh at 2.99 Å and 4 Cu at 3.12 Å", "Cu": "8 Ti (4 at 2.62 and 4 at 2.71 Å), 1 Cu at 2.68 Å and 4 Rh at 3.12 Å"}, "lowest_mixture_of_other_formulas": [{"formula": "Ti2Rh", "space_group": "I4/mmm", "share_of_atoms": 0.562, "formation_energy_eV_per_atom": -0.667, "structure_is_from": "the Materials Project"}, {"formula": "TiCu4", "space_group": "Pnma", "share_of_atoms": 0.312, "formation_energy_eV_per_atom": -0.091, "structure_is_from": "the Materials Project"}, {"formula": "TiRh", "space_group": "Cmcm", "share_of_atoms": 0.125, "formation_energy_eV_per_atom": -0.814, "structure_is_by_analogy": true}], "energy_above_that_mixture_meV_per_atom": 72}, "structure": {"cell": {"a": 6.239, "c": 5.971}, "sites": [["Ti", "8h", 0.2445, 0.2445, 0], ["Rh", "4d", 0, 0.5, 0.25], ["Cu", "4e", 0, 0, 0.2753]], "relaxed_in": "r²SCAN", "before_relaxation": {"source": "a calculated one from the Alexandria database", "space_group": "I4/mmm", "cell": {"a": 6.204, "c": 6.169}, "sites": [["Ti", "8h", 0.242, 0.242, 0], ["Rh", "4d", 0, 0.5, 0.25], ["Cu", "4e", 0, 0, 0.2805]]}}, "notes_on_the_results": {"notes": ["The magnetic order is undecided, since the lowest states are too close to rank with confidence. DFT often gives a metal weak moments that the real one lacks, so this one's may not be real."]}, "run_times": {"relaxation_and_ground_state": ["The learned potential PET-MAD, first guess at the structure, which DFT may not use (8 atoms): 14 s on 4 vCPUs (AMD EPYC).", "r²SCAN single point, 10 runs: from 8 s (8 atoms, 256 k-points, light settings) to 48 s (16 atoms, 128 k-points, spin-polarised, light settings) on 4 vCPUs (Intel Xeon), summing to 3.9 min.", "r²SCAN relaxation, 2 runs (8 atoms, 7×7×7 k-mesh, spin-polarised, 7 steps): 13 to 17 s each on 16 vCPUs (Intel Xeon).", "r²SCAN single point with band energies (8 atoms, 768 k-points, bands at 197 k-points, spin-polarised): 22 s on 16 vCPUs (Intel Xeon).", "Together these used 30 vCPU-minutes."]}}